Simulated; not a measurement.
{"formula": "CuInO(PO4)", "space_group": "Pnma", "property": "shifts of the vibrations at Γ with pressure", "method": {"name": "harmonic modes at Γ, from force constants by displacements in r²SCAN, in cells with 2% less and more volume, with the shape and atoms relaxed, in the same magnetic order", "program": "The DFT code, with our own scripts for the modes and their slopes", "known_error": "We haven't tested a magnet's slopes against measurement, but in 14 insulators without moments, half of 62 measured slopes, all under 10 cm⁻¹ per GPa, were met within 0.4."}, "notes": ["A Grüneisen parameter is −d ln ν/d ln V, and a slope is that times the frequency over the bulk modulus, both at zero pressure and 0 K.", "In our tests, two codes' Grüneisen parameters differed by up to 0.15 for lines above 170 cm⁻¹, and mostly by up to 0.4 for those from 90 to 150, and none under 90 was compared. For a line near 90 cm⁻¹ that pressure softens fast, they were −5.9 and −4.4.", "Polar modes are taken at their transverse frequencies.", "The magnetic order lowers the symmetry, and so splits some lines. Their means are given.", "The remaining notes are on the crystal's structure and ground state.", "r²SCAN can choose the wrong magnetic order, or give one to a crystal that really has none."], "caution": "The crystal's structure or ground state is in some doubt; see the notes after the results.", "values": {"highest_mode_slope_cm-1_per_GPa": 4.0, "highest_mode_gruneisen_parameter": 0.5, "least_gruneisen_parameter_of_modes_from_50_cm-1": -14.1, "modes": [{"frequency_cm-1": 56, "symmetry": "Au", "allowed_in": "neither Raman nor infrared", "gruneisen_parameter": -6.7, "slope_cm-1_per_GPa": -2.6, "kinetic_energy_and_motion": "O 38%, In 36%, Cu 22%"}, {"frequency_cm-1": 63, "symmetry": "B3g", "allowed_in": "Raman", "gruneisen_parameter": -14.1, "slope_cm-1_per_GPa": -6.2, "kinetic_energy_and_motion": "O 85%; turns PO₄ groups"}, {"frequency_cm-1": 85, "symmetry": "Au", "allowed_in": "neither Raman nor infrared", "gruneisen_parameter": -4.0, "slope_cm-1_per_GPa": -2.4, "kinetic_energy_and_motion": "O 51%, Cu 45%"}, {"frequency_cm-1": 97, "symmetry": "Ag", "allowed_in": "Raman", "gruneisen_parameter": -0.5, "slope_cm-1_per_GPa": -0.3, "kinetic_energy_and_motion": "In 53%, O 32%, P 15%"}, {"frequency_cm-1": 111, "symmetry": "B3u", "allowed_in": "infrared", "gruneisen_parameter": 0.4, "slope_cm-1_per_GPa": 0.3, "kinetic_energy_and_motion": "In 68%, Cu 15%"}, {"frequency_cm-1": 113, "symmetry": "B1u", "allowed_in": "infrared", "gruneisen_parameter": 0.5, "slope_cm-1_per_GPa": 0.4, "kinetic_energy_and_motion": "Cu 53%, In 39%"}, {"frequency_cm-1": 116, "symmetry": "B3g", "allowed_in": "Raman", "gruneisen_parameter": -0.1, "slope_cm-1_per_GPa": -0.1, "kinetic_energy_and_motion": "In 68%, O 28%"}, {"frequency_cm-1": 117, "symmetry": "B1g", "allowed_in": "Raman", "gruneisen_parameter": -0.4, "slope_cm-1_per_GPa": -0.3, "kinetic_energy_and_motion": "In 72%, O 18%"}, {"frequency_cm-1": 118, "symmetry": "B2u", "allowed_in": "infrared", "gruneisen_parameter": 0.4, "slope_cm-1_per_GPa": 0.3, "kinetic_energy_and_motion": "Cu 83%, O 16%"}, {"frequency_cm-1": 126, "symmetry": "B1g", "allowed_in": "Raman", "gruneisen_parameter": -0.5, "slope_cm-1_per_GPa": -0.4, "kinetic_energy_and_motion": "O 90%; turns PO₄ groups"}, {"frequency_cm-1": 129, "symmetry": "Ag", "allowed_in": "Raman", "gruneisen_parameter": 0.1, "slope_cm-1_per_GPa": 0.1, "kinetic_energy_and_motion": "In 69%, O 31%"}, {"frequency_cm-1": 133, "symmetry": "B2u", "allowed_in": "infrared", "gruneisen_parameter": -1.0, "slope_cm-1_per_GPa": -0.9, "kinetic_energy_and_motion": "O 42%, Cu 30%, In 25%"}, {"frequency_cm-1": 133, "symmetry": "Au", "allowed_in": "neither Raman nor infrared", "gruneisen_parameter": -0.6, "slope_cm-1_per_GPa": -0.6, "kinetic_energy_and_motion": "Cu 41%, In 34%, O 25%"}, {"frequency_cm-1": 134, "symmetry": "B2g", "allowed_in": "Raman", "gruneisen_parameter": -0.4, "slope_cm-1_per_GPa": -0.3, "kinetic_energy_and_motion": "In 65%, O 24%"}, {"frequency_cm-1": 143, "symmetry": "B1u", "allowed_in": "infrared", "gruneisen_parameter": 2.0, "slope_cm-1_per_GPa": 2.0, "kinetic_energy_and_motion": "O 35%, Cu 34%, In 18%"}, {"frequency_cm-1": 144, "symmetry": "Ag", "allowed_in": "Raman", "gruneisen_parameter": 0.8, "slope_cm-1_per_GPa": 0.8, "kinetic_energy_and_motion": "In 52%, O 36%"}, {"frequency_cm-1": 145, "symmetry": "B2u", "allowed_in": "infrared", "gruneisen_parameter": -0.4, "slope_cm-1_per_GPa": -0.4, "kinetic_energy_and_motion": "O 58%, Cu 36%"}, {"frequency_cm-1": 147, "symmetry": "B3u", "allowed_in": "infrared", "gruneisen_parameter": 0.5, "slope_cm-1_per_GPa": 0.5, "kinetic_energy_and_motion": "O 58%"}, {"frequency_cm-1": 155, "symmetry": "B3u", "allowed_in": "infrared", "gruneisen_parameter": 0.4, "slope_cm-1_per_GPa": 0.4, "kinetic_energy_and_motion": "Cu 69%, O 22%"}, {"frequency_cm-1": 158, "symmetry": "Au", "allowed_in": "neither Raman nor infrared", "gruneisen_parameter": -0.2, "slope_cm-1_per_GPa": -0.3, "kinetic_energy_and_motion": "Cu 64%, O 31%"}, {"frequency_cm-1": 166, "symmetry": "B1u", "allowed_in": "infrared", "gruneisen_parameter": 0.5, "slope_cm-1_per_GPa": 0.6, "kinetic_energy_and_motion": "O 57%, Cu 18%"}, {"frequency_cm-1": 168, "symmetry": "B2g", "allowed_in": "Raman", "gruneisen_parameter": 1.4, "slope_cm-1_per_GPa": 1.6, "kinetic_energy_and_motion": "O 73%, P 21%; shifts PO₄ groups"}, {"frequency_cm-1": 174, "symmetry": "B3u", "allowed_in": "infrared", "gruneisen_parameter": 1.09, "slope_cm-1_per_GPa": 1.3, "kinetic_energy_and_motion": "In 46%, Cu 30%, O 20%"}, {"frequency_cm-1": 175, "symmetry": "B3g", "allowed_in": "Raman", "gruneisen_parameter": 0.67, "slope_cm-1_per_GPa": 0.8, "kinetic_energy_and_motion": "O 84%; turns PO₄ groups"}, {"frequency_cm-1": 188, "symmetry": "B1u", "allowed_in": "infrared", "gruneisen_parameter": 0.88, "slope_cm-1_per_GPa": 1.2, "kinetic_energy_and_motion": "Cu 53%, O 24%, In 18%"}, {"frequency_cm-1": 198, "symmetry": "Au", "allowed_in": "neither Raman nor infrared", "gruneisen_parameter": 0.64, "slope_cm-1_per_GPa": 0.9, "kinetic_energy_and_motion": "O 43%, Cu 41%"}, {"frequency_cm-1": 203, "symmetry": "B1g", "allowed_in": "Raman", "gruneisen_parameter": 1.38, "slope_cm-1_per_GPa": 2.0, "kinetic_energy_and_motion": "O 85%"}, {"frequency_cm-1": 204, "symmetry": "B2g", "allowed_in": "Raman", "gruneisen_parameter": 1.53, "slope_cm-1_per_GPa": 2.2, "kinetic_energy_and_motion": "In 91%"}, {"frequency_cm-1": 206, "symmetry": "B2u", "allowed_in": "infrared", "gruneisen_parameter": 0.43, "slope_cm-1_per_GPa": 0.6, "kinetic_energy_and_motion": "O 45%, Cu 43%"}, {"frequency_cm-1": 235, "symmetry": "B2g", "allowed_in": "Raman", "gruneisen_parameter": 0.96, "slope_cm-1_per_GPa": 1.6, "kinetic_energy_and_motion": "O 83%"}, {"frequency_cm-1": 255, "symmetry": "B3u", "allowed_in": "infrared", "gruneisen_parameter": 0.87, "slope_cm-1_per_GPa": 1.6, "kinetic_energy_and_motion": "Cu 85%"}, {"frequency_cm-1": 263, "symmetry": "Ag", "allowed_in": "Raman", "gruneisen_parameter": 1.64, "slope_cm-1_per_GPa": 3.0, "kinetic_energy_and_motion": "O 70%, P 27%; shifts PO₄ groups"}, {"frequency_cm-1": 264, "symmetry": "Au", "allowed_in": "neither Raman nor infrared", "gruneisen_parameter": 1.62, "slope_cm-1_per_GPa": 3.0, "kinetic_energy_and_motion": "Cu 59%, O 35%"}, {"frequency_cm-1": 268, "symmetry": "B2u", "allowed_in": "infrared", "gruneisen_parameter": 1.31, "slope_cm-1_per_GPa": 2.5, "kinetic_energy_and_motion": "Cu 59%, O 33%"}, {"frequency_cm-1": 270, "symmetry": "B1u", "allowed_in": "infrared", "gruneisen_parameter": 1.0, "slope_cm-1_per_GPa": 1.9, "kinetic_energy_and_motion": "O 52%, In 33%"}, {"frequency_cm-1": 277, "symmetry": "B3u", "allowed_in": "infrared", "gruneisen_parameter": 1.12, "slope_cm-1_per_GPa": 2.2, "kinetic_energy_and_motion": "O 64%, In 18%"}, {"frequency_cm-1": 287, "symmetry": "Ag", "allowed_in": "Raman", "gruneisen_parameter": 1.31, "slope_cm-1_per_GPa": 2.6, "kinetic_energy_and_motion": "O 82%; turns PO₄ groups"}, {"frequency_cm-1": 293, "symmetry": "B1u", "allowed_in": "infrared", "gruneisen_parameter": 1.27, "slope_cm-1_per_GPa": 2.6, "kinetic_energy_and_motion": "Cu 56%, In 32%"}, {"frequency_cm-1": 294, "symmetry": "B2g", "allowed_in": "Raman", "gruneisen_parameter": 1.6, "slope_cm-1_per_GPa": 3.3, "kinetic_energy_and_motion": "O 59%, P 23%, In 18%; shifts PO₄ groups"}, {"frequency_cm-1": 330, "symmetry": "B3u", "allowed_in": "infrared", "gruneisen_parameter": 1.88, "slope_cm-1_per_GPa": 4.4, "kinetic_energy_and_motion": "O 47%, Cu 39%"}, {"frequency_cm-1": 332, "symmetry": "B1u", "allowed_in": "infrared", "gruneisen_parameter": 2.01, "slope_cm-1_per_GPa": 4.7, "kinetic_energy_and_motion": "O 49%, Cu 31%, P 16%"}, {"frequency_cm-1": 334, "symmetry": "B2u", "allowed_in": "infrared", "gruneisen_parameter": 0.96, "slope_cm-1_per_GPa": 2.2, "kinetic_energy_and_motion": "O 85%"}, {"frequency_cm-1": 348, "symmetry": "B1g", "allowed_in": "Raman", "gruneisen_parameter": 0.81, "slope_cm-1_per_GPa": 2.0, "kinetic_energy_and_motion": "O 90%"}, {"frequency_cm-1": 349, "symmetry": "Au", "allowed_in": "neither Raman nor infrared", "gruneisen_parameter": 1.25, "slope_cm-1_per_GPa": 3.1, "kinetic_energy_and_motion": "O 83%"}, {"frequency_cm-1": 350, "symmetry": "B3g", "allowed_in": "Raman", "gruneisen_parameter": 1.13, "slope_cm-1_per_GPa": 2.8, "kinetic_energy_and_motion": "O 87%"}, {"frequency_cm-1": 382, "symmetry": "Ag", "allowed_in": "Raman", "gruneisen_parameter": 1.12, "slope_cm-1_per_GPa": 3.0, "kinetic_energy_and_motion": "O 93%; stretches In–O"}, {"frequency_cm-1": 385, "symmetry": "B2g", "allowed_in": "Raman", "gruneisen_parameter": 1.17, "slope_cm-1_per_GPa": 3.2, "kinetic_energy_and_motion": "O 94%; stretches In–O"}, {"frequency_cm-1": 392, "symmetry": "B3g", "allowed_in": "Raman", "gruneisen_parameter": 1.21, "slope_cm-1_per_GPa": 3.3, "kinetic_energy_and_motion": "O 88%"}, {"frequency_cm-1": 405, "symmetry": "B1g", "allowed_in": "Raman", "gruneisen_parameter": 1.24, "slope_cm-1_per_GPa": 3.5, "kinetic_energy_and_motion": "O 86%"}, {"frequency_cm-1": 414, "symmetry": "B3u", "allowed_in": "infrared", "gruneisen_parameter": 1.07, "slope_cm-1_per_GPa": 3.1, "kinetic_energy_and_motion": "O 85%"}, {"frequency_cm-1": 414, "symmetry": "B1u", "allowed_in": "infrared", "gruneisen_parameter": 1.09, "slope_cm-1_per_GPa": 3.2, "kinetic_energy_and_motion": "O 86%"}, {"frequency_cm-1": 422, "symmetry": "B2u", "allowed_in": "infrared", "gruneisen_parameter": 1.14, "slope_cm-1_per_GPa": 3.4, "kinetic_energy_and_motion": "O 81%"}, {"frequency_cm-1": 424, "symmetry": "Au", "allowed_in": "neither Raman nor infrared", "gruneisen_parameter": 1.07, "slope_cm-1_per_GPa": 3.2, "kinetic_energy_and_motion": "O 80%; bends PO₄ groups"}, {"frequency_cm-1": 452, "symmetry": "Ag", "allowed_in": "Raman", "gruneisen_parameter": 0.66, "slope_cm-1_per_GPa": 2.1, "kinetic_energy_and_motion": "O 96%; bends PO₄ groups"}, {"frequency_cm-1": 467, "symmetry": "B2g", "allowed_in": "Raman", "gruneisen_parameter": 0.65, "slope_cm-1_per_GPa": 2.1, "kinetic_energy_and_motion": "O 92%; bends PO₄ groups"}, {"frequency_cm-1": 475, "symmetry": "B1u", "allowed_in": "infrared", "gruneisen_parameter": 0.69, "slope_cm-1_per_GPa": 2.3, "kinetic_energy_and_motion": "O 91%; bends PO₄ groups"}, {"frequency_cm-1": 475, "symmetry": "B1g", "allowed_in": "Raman", "gruneisen_parameter": 0.99, "slope_cm-1_per_GPa": 3.3, "kinetic_energy_and_motion": "O 99%; stretches Cu–O"}, {"frequency_cm-1": 481, "symmetry": "B3g", "allowed_in": "Raman", "gruneisen_parameter": 0.9, "slope_cm-1_per_GPa": 3.1, "kinetic_energy_and_motion": "O 97%; stretches Cu–O"}, {"frequency_cm-1": 483, "symmetry": "B3u", "allowed_in": "infrared", "gruneisen_parameter": 1.06, "slope_cm-1_per_GPa": 3.6, "kinetic_energy_and_motion": "O 91%; bends PO₄ groups"}, {"frequency_cm-1": 504, "symmetry": "Au", "allowed_in": "neither Raman nor infrared", "gruneisen_parameter": 1.15, "slope_cm-1_per_GPa": 4.1, "kinetic_energy_and_motion": "O 86%; stretches Cu–O"}, {"frequency_cm-1": 505, "symmetry": "B2u", "allowed_in": "infrared", "gruneisen_parameter": 1.21, "slope_cm-1_per_GPa": 4.3, "kinetic_energy_and_motion": "O 86%; stretches Cu–O"}, {"frequency_cm-1": 541, "symmetry": "B2g", "allowed_in": "Raman", "gruneisen_parameter": 2.19, "slope_cm-1_per_GPa": 8.3, "kinetic_energy_and_motion": "O 95%; stretches In–O"}, {"frequency_cm-1": 543, "symmetry": "Ag", "allowed_in": "Raman", "gruneisen_parameter": 2.22, "slope_cm-1_per_GPa": 8.5, "kinetic_energy_and_motion": "O 94%; stretches In–O"}, {"frequency_cm-1": 549, "symmetry": "B3u", "allowed_in": "infrared", "gruneisen_parameter": 0.55, "slope_cm-1_per_GPa": 2.1, "kinetic_energy_and_motion": "O 65%, P 32%; bends PO₄ groups"}, {"frequency_cm-1": 561, "symmetry": "B1u", "allowed_in": "infrared", "gruneisen_parameter": 1.34, "slope_cm-1_per_GPa": 5.3, "kinetic_energy_and_motion": "O 84%; stretches In–O"}, {"frequency_cm-1": 562, "symmetry": "Ag", "allowed_in": "Raman", "gruneisen_parameter": 0.53, "slope_cm-1_per_GPa": 2.1, "kinetic_energy_and_motion": "O 67%, P 31%; bends PO₄ groups"}, {"frequency_cm-1": 565, "symmetry": "B1g", "allowed_in": "Raman", "gruneisen_parameter": 0.37, "slope_cm-1_per_GPa": 1.5, "kinetic_energy_and_motion": "O 69%, P 30%; bends PO₄ groups"}, {"frequency_cm-1": 566, "symmetry": "B3g", "allowed_in": "Raman", "gruneisen_parameter": 0.45, "slope_cm-1_per_GPa": 1.8, "kinetic_energy_and_motion": "O 69%, P 30%; bends PO₄ groups"}, {"frequency_cm-1": 566, "symmetry": "Au", "allowed_in": "neither Raman nor infrared", "gruneisen_parameter": 0.63, "slope_cm-1_per_GPa": 2.5, "kinetic_energy_and_motion": "O 65%, P 28%; bends PO₄ groups"}, {"frequency_cm-1": 567, "symmetry": "B2u", "allowed_in": "infrared", "gruneisen_parameter": 0.62, "slope_cm-1_per_GPa": 2.5, "kinetic_energy_and_motion": "O 63%, P 31%; bends PO₄ groups"}, {"frequency_cm-1": 571, "symmetry": "B1u", "allowed_in": "infrared", "gruneisen_parameter": 1.16, "slope_cm-1_per_GPa": 4.7, "kinetic_energy_and_motion": "O 76%, P 22%; stretches In–O"}, {"frequency_cm-1": 573, "symmetry": "B3u", "allowed_in": "infrared", "gruneisen_parameter": 1.92, "slope_cm-1_per_GPa": 7.7, "kinetic_energy_and_motion": "O 91%; stretches In–O"}, {"frequency_cm-1": 580, "symmetry": "B2g", "allowed_in": "Raman", "gruneisen_parameter": 0.48, "slope_cm-1_per_GPa": 1.9, "kinetic_energy_and_motion": "O 72%, P 26%; bends PO₄ groups"}, {"frequency_cm-1": 612, "symmetry": "Ag", "allowed_in": "Raman", "gruneisen_parameter": 0.62, "slope_cm-1_per_GPa": 2.7, "kinetic_energy_and_motion": "O 81%, P 19%; bends PO₄ groups"}, {"frequency_cm-1": 621, "symmetry": "B3u", "allowed_in": "infrared", "gruneisen_parameter": 0.6, "slope_cm-1_per_GPa": 2.6, "kinetic_energy_and_motion": "O 77%, P 21%; bends PO₄ groups"}, {"frequency_cm-1": 626, "symmetry": "B1u", "allowed_in": "infrared", "gruneisen_parameter": 0.6, "slope_cm-1_per_GPa": 2.6, "kinetic_energy_and_motion": "O 82%, P 17%; bends PO₄ groups"}, {"frequency_cm-1": 626, "symmetry": "B2g", "allowed_in": "Raman", "gruneisen_parameter": 0.67, "slope_cm-1_per_GPa": 3.0, "kinetic_energy_and_motion": "O 80%, P 19%; bends PO₄ groups"}, {"frequency_cm-1": 961, "symmetry": "Au", "allowed_in": "neither Raman nor infrared", "gruneisen_parameter": 0.99, "slope_cm-1_per_GPa": 6.7, "kinetic_energy_and_motion": "O 64%, P 36%; stretches P–O antisymmetrically"}, {"frequency_cm-1": 962, "symmetry": "B2u", "allowed_in": "infrared", "gruneisen_parameter": 0.99, "slope_cm-1_per_GPa": 6.7, "kinetic_energy_and_motion": "O 64%, P 36%; stretches P–O antisymmetrically"}, {"frequency_cm-1": 970, "symmetry": "B3g", "allowed_in": "Raman", "gruneisen_parameter": 0.96, "slope_cm-1_per_GPa": 6.5, "kinetic_energy_and_motion": "O 63%, P 37%; stretches P–O antisymmetrically"}, {"frequency_cm-1": 974, "symmetry": "Ag", "allowed_in": "Raman", "gruneisen_parameter": 0.89, "slope_cm-1_per_GPa": 6.1, "kinetic_energy_and_motion": "O 79%, P 21%; stretches P–O"}, {"frequency_cm-1": 974, "symmetry": "B1u", "allowed_in": "infrared", "gruneisen_parameter": 0.87, "slope_cm-1_per_GPa": 6.0, "kinetic_energy_and_motion": "O 85%; stretches P–O"}, {"frequency_cm-1": 977, "symmetry": "B1g", "allowed_in": "Raman", "gruneisen_parameter": 0.95, "slope_cm-1_per_GPa": 6.5, "kinetic_energy_and_motion": "O 62%, P 38%; stretches P–O antisymmetrically"}, {"frequency_cm-1": 980, "symmetry": "B3u", "allowed_in": "infrared", "gruneisen_parameter": 0.8, "slope_cm-1_per_GPa": 5.5, "kinetic_energy_and_motion": "O 95%; stretches P–O"}, {"frequency_cm-1": 981, "symmetry": "B2g", "allowed_in": "Raman", "gruneisen_parameter": 0.77, "slope_cm-1_per_GPa": 5.3, "kinetic_energy_and_motion": "O 95%; stretches P–O"}, {"frequency_cm-1": 1033, "symmetry": "Ag", "allowed_in": "Raman", "gruneisen_parameter": 0.7, "slope_cm-1_per_GPa": 5.1, "kinetic_energy_and_motion": "O 79%, P 21%; stretches P–O"}, {"frequency_cm-1": 1042, "symmetry": "B1u", "allowed_in": "infrared", "gruneisen_parameter": 0.75, "slope_cm-1_per_GPa": 5.5, "kinetic_energy_and_motion": "O 72%, P 28%; stretches P–O"}, {"frequency_cm-1": 1080, "symmetry": "B3u", "allowed_in": "infrared", "gruneisen_parameter": 0.78, "slope_cm-1_per_GPa": 6.0, "kinetic_energy_and_motion": "O 64%, P 36%; stretches P–O antisymmetrically"}, {"frequency_cm-1": 1085, "symmetry": "B2g", "allowed_in": "Raman", "gruneisen_parameter": 0.68, "slope_cm-1_per_GPa": 5.2, "kinetic_energy_and_motion": "O 64%, P 36%; stretches P–O antisymmetrically"}, {"frequency_cm-1": 1108, "symmetry": "Ag", "allowed_in": "Raman", "gruneisen_parameter": 0.55, "slope_cm-1_per_GPa": 4.3, "kinetic_energy_and_motion": "O 62%, P 38%; stretches P–O antisymmetrically"}, {"frequency_cm-1": 1112, "symmetry": "B3u", "allowed_in": "infrared", "gruneisen_parameter": 0.46, "slope_cm-1_per_GPa": 3.6, "kinetic_energy_and_motion": "O 65%, P 35%; stretches P–O antisymmetrically"}, {"frequency_cm-1": 1121, "symmetry": "B2g", "allowed_in": "Raman", "gruneisen_parameter": 0.61, "slope_cm-1_per_GPa": 4.8, "kinetic_energy_and_motion": "O 61%, P 39%; stretches P–O antisymmetrically"}, {"frequency_cm-1": 1141, "symmetry": "B1u", "allowed_in": "infrared", "gruneisen_parameter": 0.5, "slope_cm-1_per_GPa": 4.0, "kinetic_energy_and_motion": "O 62%, P 38%; stretches P–O antisymmetrically"}], "bulk_modulus_GPa": 142, "percent_change_of_axes_for_1_percent_of_volume": {"a": 0.5, "b": 0.24, "c": 0.25}}, "structure": {"cell": {"a": 7.84, "b": 6.645, "c": 7.277}, "sites": [["Cu", "4a", 0, 0, 0], ["In", "4c", 0.1774, 0.25, 0.2874], ["P", "4c", 0.3951, 0.25, 0.8583], ["O", "4c", 0.0681, 0.25, 0.5489], ["O", "4c", 0.2457, 0.25, 0.9925], ["O", "4c", 0.4319, 0.25, 0.3762], ["O", "8d", 0.1215, 0.563, 0.2308]], "relaxed_in": "r²SCAN", "starting_structure": "a measured one from the Crystallography Open Database"}, "ground_state": {"method": "r²SCAN", "program": "dft", "energy_above_hull_meV_per_atom": 15, "magnetic_order": "antiferromagnetic"}, "notes_on_the_results": {"notes": ["A separate calculation of its harmonic spectrum, by frozen waves, found no imaginary mode at its own wavevectors.", "The remaining notes are on the crystal's structure and ground state.", "Without a U, the gap in r²SCAN of a compound with moments on an open d shell can be several times too narrow."]}, "run_times": {"this_property": ["r²SCAN relaxation in a fixed cell, 7 runs (64 atoms, 54 k-points, spin-polarised): from 69 s (2 steps) to 2.1 min (6 steps) on 16 vCPUs (AMD EPYC), summing to 12 min.", "r²SCAN finite-difference Γ-point phonons with their ground state, 3 runs (64 atoms, 24 k-points, spin-polarised): 38 to 66 min each on 16 vCPUs (AMD EPYC), summing to 2.4 h.", "Together these used 41 vCPU-hours."]}}